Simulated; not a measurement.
{"material": "amorphous P₀.₇Al₀.₃O₂.₂ on GaSb", "family": "amorphous insulators on silicon, germanium and other cubic channels", "design": {"channel": "GaSb", "host": "P", "guest": "Al", "share": 0.3, "nitrogen": 0}, "what": "one periodic stack of amorphous P₀.₇Al₀.₃O₂.₂ and GaSb(001), with two interfaces", "formula": "Al16Ga48O131P38Sb40", "method": "A stack is periodic, with two abrupt interfaces on GaSb(001), and has no native oxide, interlayer, hydrogen or fixed charge. Both of the channel's faces end in Ga. The insulator has just enough extra anions to take the electrons of the faces' cut bonds. The insulator was melted and quenched between the faces by the learned potential PET-MAD, with every mass set to 25 u, under restraints that keep the channel whole, its back bonds free of anions, the anions apart and the film unpolarised. Then r²SCAN relaxed it for up to about eight steps at one k-point, with the channel's inner planes held, and lined up the two sides by the potentials at their atoms. The insulator's edges are medians over 6 cells of the glass alone, which PET-MAD quenched and r²SCAN relaxed. They are from PBE0 with 1/ε∞ of exact exchange, in one snapshot of PET-MAD's zero-point and 300 K vibrations. The channel's edges are HSE06's at r²SCAN's lattice, with the valence edge raised as spin–orbit coupling raises r²SCAN's. The code is our DFT code, but for the channel's lattice and spin–orbit shift and the glass's ε∞, which are VASP's.", "check_against_measurements": {"summary": "This method failed its check, against internal photoemission from one group on 12 channels and photoemission from seven groups on silicon. Between channels, a change in the insulator's conduction edge over the channel's valence edge was 0.68 eV off (root mean square), where 0.5 was allowed and predicting no change gives 0.70. A change of insulator was 0.69 eV off for electrons, against 0.64, and 0.87 for holes, against 0.92. Without silica, both were about twice as far off as predicting no change. Against internal photoemission, the conduction edges of insulators other than silica lay 0.5 eV too low on silicon, on average, and 0.5 eV too high on germanium. Barriers for holes were 0.7 eV too high on average, and Al₂O₃'s and HfO₂'s on silicon 0.9 to 2.3 eV too high. Nine of the alloy channels weren't compared, SiGe among them. The channel's gap, which the barrier for electrons subtracts, is unchecked, as are the density, the permittivity and the bonds.", "properties": {}}, "caveats": ["The potential feels no long-range field, and it sets where the ions near the interface end up, and so the interface's dipole. Melting eight pairs again in r²SCAN moved their mean barriers by up to 0.7 eV, and the standard errors leave that out.", "A stack has a gap if r²SCAN gives it over 0.3 eV at its one k-point. The others are averaged in, and the mean is unsound if they are the majority.", "By our own rule, a cell is partly crystallised if its cations' strongest Bragg peak is over half a perfect crystal's. Glassy ones have 0.15 to 0.4 of it, and some lie between.", "The hybrid's gaps of these glasses can miss those of real films by about 2 eV either way. Silica's is 9.9 eV against a measured 8.9 (Afanas'ev and Stesmans, 2000)."], "this_stack": {"electron_barrier_ev": 3.762, "hole_barrier_ev": 4.866, "r2scan_gap_at_one_k_point_ev": 0.631}, "mean_of_all_stacks": {"electron_barrier_ev": 4.07, "hole_barrier_ev": 4.557, "percent_with_a_gap": 50.0}, "partly_crystallised": false, "strongest_bragg_peak_of_the_cations": 0.165, "mean_atom_of_the_channel_faces": {"bonds_to_insulator_anions": 2.188, "bonds_to_insulator_cations": 0.188, "bonds_along_the_face": 0.0, "share_with_under_four_bonds": 0.0}, "largest_force_left_ev_angstrom": 0.627, "quench_ps": 13.8, "structure_from_learned_potential": {"lattice_angstrom": [[12.272, 0.0, 0.0], [0.0, 12.272, 0.0], [0.0, 0.0, 38.521]], "sites_fractional": [["Ga", 0.9853, 0.9974, 0.3997], ["Ga", 0.2679, 0.2341, 0.4116], ["Ga", 0.9848, 0.4625, 0.3974], ["Ga", 0.2488, 0.809, 0.4091], ["Ga", 0.4742, 0.936, 0.3997], ["Ga", 0.7916, 0.2785, 0.398], ["Ga", 0.5066, 0.5231, 0.3924], ["Ga", 0.7318, 0.7249, 0.3922], ["Sb", 0.141, 0.3605, 0.3629], ["Sb", 0.3809, 0.1111, 0.3659], ["Sb", 0.1099, 0.8669, 0.3598], ["Sb", 0.3625, 0.6394, 0.3592], ["Sb", 0.6256, 0.3692, 0.3613], ["Sb", 0.884, 0.1338, 0.3563], ["Sb", 0.6287, 0.873, 0.356], ["Sb", 0.8786, 0.6107, 0.3583], ["Ga", 0.011, 0.2556, 0.3184], ["Ga", 0.2457, 0.9977, 0.322], ["Ga", 0.9939, 0.7429, 0.3183], ["Ga", 0.2542, 0.4985, 0.3206], ["Ga", 0.4974, 0.2431, 0.3218], ["Ga", 0.7545, 0.0044, 0.3188], ["Ga", 0.4967, 0.7451, 0.3184], ["Ga", 0.7447, 0.4946, 0.319], ["Sb", 0.125, 0.125, 0.2788], ["Sb", 0.375, 0.375, 0.2788], ["Sb", 0.125, 0.625, 0.2788], ["Sb", 0.375, 0.875, 0.2788], ["Sb", 0.625, 0.125, 0.2788], ["Sb", 0.875, 0.375, 0.2788], ["Sb", 0.625, 0.625, 0.2788], ["Sb", 0.875, 0.875, 0.2788], ["Ga", 0.0, 0.0, 0.2389], ["Ga", 0.25, 0.25, 0.2389], ["Ga", 0.0, 0.5, 0.2389], ["Ga", 0.25, 0.75, 0.2389], ["Ga", 0.5, 0.0, 0.2389], ["Ga", 0.75, 0.25, 0.2389], ["Ga", 0.5, 0.5, 0.2389], ["Ga", 0.75, 0.75, 0.2389], ["Sb", 0.125, 0.375, 0.1991], ["Sb", 0.375, 0.125, 0.1991], ["Sb", 0.125, 0.875, 0.1991], ["Sb", 0.375, 0.625, 0.1991], ["Sb", 0.625, 0.375, 0.1991], ["Sb", 0.875, 0.125, 0.1991], ["Sb", 0.625, 0.875, 0.1991], ["Sb", 0.875, 0.625, 0.1991], ["Ga", 0.0, 0.25, 0.1593], ["Ga", 0.25, 0.0, 0.1593], ["Ga", 0.0, 0.75, 0.1593], ["Ga", 0.25, 0.5, 0.1593], ["Ga", 0.5, 0.25, 0.1593], ["Ga", 0.75, 0.0, 0.1593], ["Ga", 0.5, 0.75, 0.1593], ["Ga", 0.75, 0.5, 0.1593], ["Sb", 0.125, 0.125, 0.1195], ["Sb", 0.375, 0.375, 0.1195], ["Sb", 0.125, 0.625, 0.1195], ["Sb", 0.375, 0.875, 0.1195], ["Sb", 0.625, 0.125, 0.1195], ["Sb", 0.875, 0.375, 0.1195], ["Sb", 0.625, 0.625, 0.1195], ["Sb", 0.875, 0.875, 0.1195], ["Ga", 0.9943, 0.0007, 0.0799], ["Ga", 0.2441, 0.2564, 0.0806], ["Ga", 0.0007, 0.4997, 0.0783], ["Ga", 0.2539, 0.7459, 0.0793], ["Ga", 0.4995, 0.9991, 0.0789], ["Ga", 0.7419, 0.2553, 0.0774], ["Ga", 0.504, 0.5007, 0.0757], ["Ga", 0.7436, 0.757, 0.0813], ["Sb", 0.1496, 0.4017, 0.0417], ["Sb", 0.3687, 0.128, 0.0424], ["Sb", 0.1316, 0.8824, 0.0434], ["Sb", 0.3943, 0.6484, 0.0369], ["Sb", 0.6364, 0.3862, 0.0333], ["Sb", 0.8726, 0.1283, 0.0395], ["Sb", 0.6453, 0.8963, 0.0417], ["Sb", 0.8819, 0.6513, 0.0422], ["Ga", 0.0348, 0.2491, 0.0144], ["Ga", 0.2082, 0.0428, 0.0038], ["Ga", 0.0084, 0.786, 0.9972], ["Ga", 0.3277, 0.5186, 0.988], ["Ga", 0.4629, 0.2826, 0.0053], ["Ga", 0.758, 0.026, 0.9883], ["Ga", 0.5555, 0.758, 0.9992], ["Ga", 0.7461, 0.5736, 0.9968], ["O", 0.8246, 0.1425, 0.951], ["O", 0.4682, 0.5045, 0.7543], ["O", 0.0752, 0.3007, 0.9336], ["O", 0.5325, 0.7024, 0.7425], ["O", 0.9131, 0.0789, 0.8383], ["O", 0.9449, 0.9893, 0.6475], ["O", 0.844, 0.4356, 0.7107], ["O", 0.0159, 0.6544, 0.9712], ["O", 0.9472, 0.3495, 0.9825], ["O", 0.7243, 0.0831, 0.6149], ["P", 0.2302, 0.0848, 0.6735], ["O", 0.1375, 0.1054, 0.6497], ["O", 0.6957, 0.7008, 0.692], ["Al", 0.8977, 0.3149, 0.7296], ["Al", 0.8572, 0.057, 0.7404], ["O", 0.8451, 0.9903, 0.4257], ["O", 0.3315, 0.6573, 0.7352], ["O", 0.3593, 0.8317, 0.4743], ["P", 0.2556, 0.5495, 0.9277], ["P", 0.4352, 0.5976, 0.7329], ["O", 0.6151, 0.0387, 0.9678], ["O", 0.6512, 0.581, 0.4766], ["Al", 0.3007, 0.3136, 0.6581], ["Al", 0.2068, 0.2074, 0.8296], ["O", 0.1796, 0.8093, 0.7946], ["P", 0.4786, 0.4703, 0.672], ["P", 0.3573, 0.4435, 0.455], ["O", 0.3302, 0.139, 0.8296], ["P", 0.7947, 0.2218, 0.9239], ["P", 0.0428, 0.3319, 0.6704], ["O", 0.327, 0.9745, 0.7931], ["P", 0.8694, 0.9486, 0.675], ["O", 0.5133, 0.6573, 0.8649], ["O", 0.2051, 0.979, 0.4859], ["Al", 0.6749, 0.3384, 0.639], ["O", 0.4446, 0.9783, 0.8464], ["P", 0.0073, 0.0395, 0.8112], ["O", 0.4587, 0.4841, 0.4367], ["P", 0.9455, 0.6056, 0.9424], ["O", 0.5616, 0.3576, 0.6073], ["O", 0.8637, 0.7307, 0.7302], ["O", 0.2153, 0.2442, 0.8748], ["O", 0.907, 0.147, 0.5965], ["O", 0.8139, 0.1718, 0.885], ["Al", 0.3773, 0.54, 0.5337], ["Al", 0.3174, 0.3446, 0.8815], ["O", 0.7027, 0.5914, 0.8472], ["O", 0.04, 0.9266, 0.8262], ["O", 0.4508, 0.6582, 0.5261], ["O", 0.9528, 0.0333, 0.777], ["P", 0.8624, 0.484, 0.6743], ["P", 0.39, 0.1754, 0.9326], ["O", 0.9029, 0.5393, 0.8483], ["O", 0.8793, 0.6125, 0.6773], ["O", 0.3099, 0.1779, 0.6741], ["P", 0.8188, 0.3165, 0.8061], ["P", 0.4513, 0.4109, 0.6042], ["P", 0.0758, 0.8026, 0.815], ["O", 0.5174, 0.7222, 0.4516], ["O", 0.7327, 0.9977, 0.7542], ["O", 0.3634, 0.3791, 0.9922], ["O", 0.5863, 0.8725, 0.7756], ["P", 0.4802, 0.7736, 0.5404], ["O", 0.1945, 0.5168, 0.9612], ["O", 0.5483, 0.2978, 0.8117], ["O", 0.7543, 0.1745, 0.435], ["Al", 0.2651, 0.8683, 0.5128], ["O", 0.749, 0.1589, 0.554], ["O", 0.4532, 0.5084, 0.6331], ["O", 0.4957, 0.0947, 0.7956], ["O", 0.4279, 0.273, 0.9058], ["Al", 0.5182, 0.0253, 0.8821], ["Al", 0.3017, 0.8472, 0.7735], ["O", 0.892, 0.3426, 0.7763], ["O", 0.2837, 0.966, 0.6689], ["P", 0.1815, 0.0229, 0.4501], ["O", 0.3008, 0.8854, 0.7304], ["O", 0.2569, 0.5118, 0.439], ["O", 0.7496, 0.9044, 0.9555], ["P", 0.8126, 0.7165, 0.6936], ["O", 0.7777, 0.8418, 0.794], ["O", 0.197, 0.6398, 0.9076], ["O", 0.2135, 0.9528, 0.9635], ["O", 0.5414, 0.8324, 0.505], ["P", 0.1107, 0.9415, 0.9406], ["O", 0.1856, 0.7501, 0.5121], ["Al", 0.0945, 0.7276, 0.8951], ["O", 0.2434, 0.5771, 0.5423], ["Al", 0.6087, 0.1565, 0.8168], ["O", 0.3817, 0.4008, 0.6837], ["O", 0.5813, 0.1487, 0.8647], ["P", 0.2179, 0.9185, 0.7029], ["P", 0.6281, 0.9309, 0.9466], ["O", 0.1934, 0.7056, 0.4399], ["P", 0.9169, 0.1839, 0.8613], ["O", 0.028, 0.3178, 0.71], ["O", 0.5555, 0.7757, 0.5694], ["O", 0.1364, 0.5719, 0.4874], ["O", 0.741, 0.2222, 0.8048], ["O", 0.9676, 0.6706, 0.9094], ["O", 0.763, 0.2855, 0.6065], ["Al", 0.1395, 0.1864, 0.9127], ["O", 0.3894, 0.8139, 0.3954], ["O", 0.0576, 0.0178, 0.4413], ["O", 0.684, 0.2107, 0.6641], ["O", 0.0882, 0.7474, 0.8496], ["O", 0.9, 0.2869, 0.838], ["P", 0.6338, 0.66, 0.4493], ["O", 0.8276, 0.5871, 0.9524], ["O", 0.1617, 0.3515, 0.6617], ["O", 0.8349, 0.074, 0.488], ["Al", 0.5713, 0.2632, 0.8923], ["O", 0.1, 0.1175, 0.8157], ["O", 0.2685, 0.186, 0.9373], ["P", 0.8071, 0.5465, 0.8264], ["O", 0.5806, 0.3839, 0.8694], ["O", 0.365, 0.461, 0.4938], ["O", 0.3572, 0.3371, 0.6165], ["P", 0.2231, 0.3589, 0.7693], ["P", 0.1478, 0.6401, 0.5258], ["P", 0.787, 0.1748, 0.5896], ["O", 0.4224, 0.0726, 0.913], ["O", 0.9138, 0.9639, 0.7118], ["O", 0.7598, 0.4235, 0.8176], ["P", 0.5792, 0.6142, 0.8371], ["O", 0.5855, 0.4117, 0.6729], ["O", 0.1276, 0.8549, 0.9122], ["O", 0.8562, 0.8189, 0.6709], ["O", 0.2691, 0.2589, 0.7539], ["O", 0.984, 0.7579, 0.7935], ["P", 0.6702, 0.0923, 0.6514], ["O", 0.0903, 0.0511, 0.9221], ["O", 0.1071, 0.1421, 0.9922], ["O", 0.0599, 0.5529, 0.4287], ["O", 0.6776, 0.2605, 0.9228], ["O", 0.8707, 0.3258, 0.9226], ["Al", 0.856, 0.7346, 0.7748], ["O", 0.6775, 0.012, 0.816], ["O", 0.0122, 0.9014, 0.963], ["O", 0.3922, 0.384, 0.8446], ["O", 0.7224, 0.7469, 0.4405], ["O", 0.9914, 0.4842, 0.9331], ["O", 0.0441, 0.6312, 0.5437], ["O", 0.3757, 0.8426, 0.5419], ["O", 0.2837, 0.0806, 0.5864], ["O", 0.1263, 0.8464, 0.6965], ["O", 0.8868, 0.372, 0.4165], ["O", 0.1875, 0.9323, 0.5489], ["P", 0.6981, 0.9348, 0.7859], ["O", 0.8453, 0.1886, 0.7305], ["O", 0.415, 0.7763, 0.7912], ["P", 0.9775, 0.3636, 0.9452], ["O", 0.2445, 0.9569, 0.4225], ["O", 0.5959, 0.6911, 0.8042], ["O", 0.2612, 0.4516, 0.9026], ["O", 0.7593, 0.0115, 0.6752], ["O", 0.6108, 0.9521, 0.9073], ["O", 0.3686, 0.5797, 0.9418], ["O", 0.5649, 0.0412, 0.657], ["O", 0.5397, 0.5038, 0.8196], ["O", 0.1862, 0.0478, 0.7111], ["O", 0.1865, 0.3303, 0.8084], ["O", 0.6229, 0.6126, 0.4098], ["O", 0.2158, 0.1433, 0.4462], ["O", 0.5477, 0.8417, 0.9578], ["O", 0.7772, 0.4504, 0.6491], ["O", 0.0185, 0.1949, 0.8806], ["P", 0.5277, 0.7591, 0.7772], ["Al", 0.0059, 0.1075, 0.6263], ["P", 0.1885, 0.018, 0.576], ["O", 0.8104, 0.6084, 0.7922], ["O", 0.6188, 0.6324, 0.9864], ["P", 0.3994, 0.0454, 0.8152], ["P", 0.5131, 0.3881, 0.8353], ["O", 0.4754, 0.5798, 0.693], ["O", 0.5203, 0.9279, 0.4467], ["O", 0.4609, 0.1936, 0.9637], ["O", 0.9808, 0.4461, 0.6619], ["P", 0.8129, 0.0789, 0.4512], ["O", 0.4264, 0.4611, 0.5692], ["P", 0.1583, 0.5906, 0.4489], ["O", 0.9879, 0.2424, 0.6504], ["O", 0.0784, 0.0347, 0.5915], ["O", 0.3323, 0.3263, 0.4447], ["P", 0.4813, 0.8331, 0.4697]]}, "structure_after_r2scan": {"lattice_angstrom": [[12.272, 0.0, 0.0], [0.0, 12.272, 0.0], [0.0, 0.0, 38.521]], "sites_fractional": [["Ga", 0.9858, 0.9957, 0.3963], ["Ga", 0.2646, 0.2457, 0.4113], ["Ga", 0.9802, 0.4573, 0.3965], ["Ga", 0.25, 0.8124, 0.4185], ["Ga", 0.4651, 0.9332, 0.3901], ["Ga", 0.7919, 0.2687, 0.3974], ["Ga", 0.5192, 0.5216, 0.397], ["Ga", 0.7428, 0.7224, 0.3926], ["Sb", 0.1421, 0.3644, 0.3631], ["Sb", 0.3725, 0.1142, 0.3643], ["Sb", 0.1158, 0.861, 0.3611], ["Sb", 0.3909, 0.6525, 0.3597], ["Sb", 0.6242, 0.366, 0.3621], ["Sb", 0.8877, 0.1346, 0.3544], ["Sb", 0.6384, 0.8716, 0.3564], ["Sb", 0.8832, 0.6095, 0.3578], ["Ga", 0.0145, 0.2592, 0.3172], ["Ga", 0.2395, 0.9957, 0.3215], ["Ga", 0.9965, 0.7465, 0.318], ["Ga", 0.2516, 0.5058, 0.3213], ["Ga", 0.496, 0.243, 0.3208], ["Ga", 0.7572, 0.007, 0.3175], ["Ga", 0.5112, 0.757, 0.3152], ["Ga", 0.7442, 0.4941, 0.3194], ["Sb", 0.125, 0.125, 0.2788], ["Sb", 0.375, 0.375, 0.2788], ["Sb", 0.125, 0.625, 0.2788], ["Sb", 0.375, 0.875, 0.2788], ["Sb", 0.625, 0.125, 0.2788], ["Sb", 0.875, 0.375, 0.2788], ["Sb", 0.625, 0.625, 0.2788], ["Sb", 0.875, 0.875, 0.2788], ["Ga", 0.0, 0.0, 0.2389], ["Ga", 0.25, 0.25, 0.2389], ["Ga", 0.0, 0.5, 0.2389], ["Ga", 0.25, 0.75, 0.2389], ["Ga", 0.5, 0.0, 0.2389], ["Ga", 0.75, 0.25, 0.2389], ["Ga", 0.5, 0.5, 0.2389], ["Ga", 0.75, 0.75, 0.2389], ["Sb", 0.125, 0.375, 0.1991], ["Sb", 0.375, 0.125, 0.1991], ["Sb", 0.125, 0.875, 0.1991], ["Sb", 0.375, 0.625, 0.1991], ["Sb", 0.625, 0.375, 0.1991], ["Sb", 0.875, 0.125, 0.1991], ["Sb", 0.625, 0.875, 0.1991], ["Sb", 0.875, 0.625, 0.1991], ["Ga", 0.0, 0.25, 0.1593], ["Ga", 0.25, 0.0, 0.1593], ["Ga", 0.0, 0.75, 0.1593], ["Ga", 0.25, 0.5, 0.1593], ["Ga", 0.5, 0.25, 0.1593], ["Ga", 0.75, 0.0, 0.1593], ["Ga", 0.5, 0.75, 0.1593], ["Ga", 0.75, 0.5, 0.1593], ["Sb", 0.125, 0.125, 0.1195], ["Sb", 0.375, 0.375, 0.1195], ["Sb", 0.125, 0.625, 0.1195], ["Sb", 0.375, 0.875, 0.1195], ["Sb", 0.625, 0.125, 0.1195], ["Sb", 0.875, 0.375, 0.1195], ["Sb", 0.625, 0.625, 0.1195], ["Sb", 0.875, 0.875, 0.1195], ["Ga", 0.9928, 0.0014, 0.0795], ["Ga", 0.2445, 0.2562, 0.0802], ["Ga", 0.0021, 0.5, 0.0782], ["Ga", 0.2533, 0.7466, 0.0788], ["Ga", 0.4952, 0.0042, 0.0792], ["Ga", 0.7434, 0.2545, 0.0769], ["Ga", 0.5032, 0.5015, 0.0753], ["Ga", 0.7475, 0.7541, 0.0813], ["Sb", 0.1464, 0.3979, 0.0399], ["Sb", 0.3658, 0.1285, 0.0401], ["Sb", 0.13, 0.8823, 0.0424], ["Sb", 0.3876, 0.643, 0.0352], ["Sb", 0.6355, 0.3853, 0.0321], ["Sb", 0.8709, 0.1255, 0.0378], ["Sb", 0.6319, 0.8847, 0.0427], ["Sb", 0.8818, 0.6489, 0.0403], ["Ga", 0.0316, 0.2437, 0.0122], ["Ga", 0.2054, 0.0397, 0.0017], ["Ga", 0.0069, 0.782, 0.9966], ["Ga", 0.3176, 0.5126, 0.9867], ["Ga", 0.462, 0.2834, 0.0035], ["Ga", 0.7424, 0.0042, 0.9952], ["Ga", 0.5461, 0.7487, 0.9975], ["Ga", 0.7414, 0.567, 0.9968], ["O", 0.8274, 0.1417, 0.9501], ["O", 0.3899, 0.5198, 0.7585], ["O", 0.0721, 0.2981, 0.93], ["O", 0.5115, 0.6864, 0.7475], ["O", 0.9069, 0.0695, 0.8369], ["O", 0.8898, 0.9921, 0.6424], ["O", 0.8099, 0.4386, 0.7124], ["O", 0.0172, 0.6509, 0.9696], ["O", 0.9481, 0.3452, 0.9801], ["O", 0.6532, 0.0968, 0.6167], ["P", 0.1711, 0.0945, 0.6718], ["O", 0.0762, 0.1036, 0.6481], ["O", 0.6528, 0.7086, 0.6949], ["Al", 0.868, 0.3135, 0.7282], ["Al", 0.8373, 0.058, 0.7403], ["O", 0.847, 0.9771, 0.4214], ["O", 0.3115, 0.7079, 0.7394], ["O", 0.3428, 0.8033, 0.4598], ["P", 0.2523, 0.5465, 0.9254], ["P", 0.3957, 0.6184, 0.7375], ["O", 0.6131, 0.0333, 0.9682], ["O", 0.6466, 0.6041, 0.4818], ["Al", 0.2464, 0.3287, 0.6557], ["Al", 0.2006, 0.1906, 0.83], ["O", 0.1697, 0.7992, 0.7928], ["P", 0.423, 0.4816, 0.6756], ["P", 0.3484, 0.4585, 0.4567], ["O", 0.3208, 0.1182, 0.8286], ["P", 0.7944, 0.2187, 0.9233], ["P", 0.9933, 0.3417, 0.6645], ["O", 0.3284, 0.9546, 0.7914], ["P", 0.8231, 0.956, 0.6728], ["O", 0.5011, 0.6247, 0.8662], ["O", 0.1947, 0.9882, 0.4847], ["Al", 0.6234, 0.3464, 0.6438], ["O", 0.4426, 0.9648, 0.8463], ["P", 0.9966, 0.0318, 0.8085], ["O", 0.4552, 0.4904, 0.4398], ["P", 0.9428, 0.6021, 0.9418], ["O", 0.5153, 0.3729, 0.6116], ["O", 0.8275, 0.7375, 0.7305], ["O", 0.2146, 0.2349, 0.8741], ["O", 0.8379, 0.1458, 0.5953], ["O", 0.813, 0.1665, 0.8838], ["Al", 0.3551, 0.5605, 0.5343], ["Al", 0.3153, 0.3365, 0.8806], ["O", 0.6944, 0.5741, 0.847], ["O", 0.0212, 0.9143, 0.8205], ["O", 0.4268, 0.6781, 0.5245], ["O", 0.9406, 0.0373, 0.7742], ["P", 0.8143, 0.491, 0.6762], ["P", 0.3883, 0.1691, 0.932], ["O", 0.8978, 0.5306, 0.8463], ["O", 0.8331, 0.6185, 0.6783], ["O", 0.2463, 0.1917, 0.6699], ["P", 0.813, 0.3042, 0.8054], ["P", 0.4088, 0.4312, 0.6067], ["P", 0.0646, 0.791, 0.8122], ["O", 0.5249, 0.7275, 0.4443], ["O", 0.7214, 0.9861, 0.7557], ["O", 0.3769, 0.381, 0.983], ["O", 0.5802, 0.8573, 0.7766], ["P", 0.4533, 0.7976, 0.5344], ["O", 0.1896, 0.5037, 0.9575], ["O", 0.5412, 0.2842, 0.808], ["O", 0.7633, 0.1627, 0.4346], ["Al", 0.2195, 0.8903, 0.5175], ["O", 0.6745, 0.1818, 0.5566], ["O", 0.4076, 0.5258, 0.6368], ["O", 0.4894, 0.0812, 0.7953], ["O", 0.4258, 0.2658, 0.9046], ["Al", 0.5148, 0.0155, 0.8821], ["Al", 0.2909, 0.8304, 0.7688], ["O", 0.8813, 0.3321, 0.7745], ["O", 0.2321, 0.9799, 0.6686], ["P", 0.1765, 0.0337, 0.4483], ["O", 0.2616, 0.9128, 0.7316], ["O", 0.2592, 0.5401, 0.4398], ["O", 0.7435, 0.8933, 0.9577], ["P", 0.7698, 0.7246, 0.6951], ["O", 0.7709, 0.8324, 0.7964], ["O", 0.1876, 0.6303, 0.9041], ["O", 0.2115, 0.9469, 0.9615], ["O", 0.5093, 0.8436, 0.4972], ["P", 0.1081, 0.935, 0.9392], ["O", 0.1527, 0.7689, 0.5111], ["Al", 0.0868, 0.7222, 0.8936], ["O", 0.2236, 0.6042, 0.5435], ["Al", 0.6009, 0.1443, 0.8165], ["O", 0.3208, 0.4157, 0.6839], ["O", 0.5752, 0.1399, 0.8639], ["P", 0.175, 0.9331, 0.7047], ["P", 0.6249, 0.925, 0.9473], ["O", 0.1509, 0.7095, 0.4355], ["P", 0.9146, 0.1745, 0.8602], ["O", 0.9894, 0.3185, 0.7036], ["O", 0.5278, 0.8154, 0.563], ["O", 0.1291, 0.5831, 0.4881], ["O", 0.7351, 0.2097, 0.8048], ["O", 0.9601, 0.6679, 0.9085], ["O", 0.7117, 0.2944, 0.6116], ["Al", 0.1373, 0.1796, 0.9125], ["O", 0.367, 0.7946, 0.3875], ["O", 0.0547, 0.0284, 0.4384], ["O", 0.6296, 0.218, 0.6685], ["O", 0.0737, 0.7416, 0.8477], ["O", 0.8985, 0.276, 0.8357], ["P", 0.6427, 0.6672, 0.4501], ["O", 0.8266, 0.5826, 0.9528], ["O", 0.109, 0.368, 0.6535], ["O", 0.781, 0.0204, 0.4838], ["Al", 0.5685, 0.2549, 0.8916], ["O", 0.0951, 0.1017, 0.8134], ["O", 0.2669, 0.1804, 0.9367], ["P", 0.7995, 0.5344, 0.8256], ["O", 0.5773, 0.3701, 0.8657], ["O", 0.3499, 0.4769, 0.4955], ["O", 0.3105, 0.3593, 0.6157], ["P", 0.2061, 0.3489, 0.7682], ["P", 0.1244, 0.6546, 0.5251], ["P", 0.7204, 0.1865, 0.5914], ["O", 0.4188, 0.066, 0.9122], ["O", 0.8815, 0.9736, 0.7072], ["O", 0.7542, 0.4111, 0.8169], ["P", 0.5704, 0.5931, 0.8378], ["O", 0.5275, 0.4201, 0.6783], ["O", 0.1236, 0.8486, 0.9105], ["O", 0.808, 0.8252, 0.6709], ["O", 0.2623, 0.2624, 0.7485], ["O", 0.9763, 0.7412, 0.7899], ["P", 0.6147, 0.1, 0.6552], ["O", 0.0879, 0.0445, 0.9204], ["O", 0.1083, 0.1419, 0.9888], ["O", 0.0543, 0.5293, 0.4324], ["O", 0.6768, 0.2564, 0.9208], ["O", 0.8683, 0.3247, 0.9203], ["Al", 0.843, 0.7253, 0.7751], ["O", 0.6689, 0.0002, 0.8176], ["O", 0.0104, 0.896, 0.9617], ["O", 0.3871, 0.3692, 0.842], ["O", 0.731, 0.7521, 0.4404], ["O", 0.9883, 0.4817, 0.9312], ["O", 0.0194, 0.6405, 0.5417], ["O", 0.3474, 0.8654, 0.5337], ["O", 0.2306, 0.1257, 0.5844], ["O", 0.0889, 0.853, 0.6999], ["O", 0.8817, 0.3679, 0.4154], ["O", 0.1513, 0.9583, 0.552], ["P", 0.6904, 0.9235, 0.7878], ["O", 0.8147, 0.1874, 0.7287], ["O", 0.4042, 0.7689, 0.796], ["P", 0.9755, 0.3608, 0.9428], ["O", 0.2433, 0.9649, 0.4223], ["O", 0.5872, 0.6821, 0.8077], ["O", 0.2711, 0.4516, 0.8996], ["O", 0.7129, 0.0177, 0.6749], ["O", 0.6099, 0.9467, 0.9076], ["O", 0.3579, 0.5882, 0.9414], ["O", 0.5126, 0.0461, 0.6634], ["O", 0.5346, 0.4887, 0.8159], ["O", 0.1322, 0.0619, 0.7102], ["O", 0.1791, 0.309, 0.8063], ["O", 0.6414, 0.6028, 0.4133], ["O", 0.2138, 0.1524, 0.4457], ["O", 0.54, 0.8389, 0.9574], ["O", 0.7195, 0.4604, 0.6543], ["O", 0.0198, 0.1848, 0.8774], ["P", 0.5152, 0.7497, 0.7822], ["Al", 0.9452, 0.1175, 0.6231], ["P", 0.1403, 0.056, 0.5746], ["O", 0.7974, 0.5977, 0.7914], ["O", 0.6177, 0.6288, 0.9842], ["P", 0.3945, 0.0272, 0.8146], ["P", 0.5071, 0.3725, 0.8325], ["O", 0.42, 0.5915, 0.6973], ["O", 0.4927, 0.928, 0.4382], ["O", 0.4601, 0.1869, 0.9627], ["O", 0.9264, 0.4541, 0.659], ["P", 0.7976, 0.0529, 0.4482], ["O", 0.3963, 0.4871, 0.572], ["P", 0.1438, 0.5937, 0.449], ["O", 0.9381, 0.2551, 0.6435], ["O", 0.0258, 0.073, 0.5854], ["O", 0.3141, 0.3445, 0.4459], ["P", 0.4641, 0.8286, 0.4603]]}, "definitions": "The barrier for holes is the channel's valence edge less the insulator's, and that for electrons is the insulator's conduction edge less the channel's. By our own rule, the glass's valence edge passes over one filled level for every 20 anions, which in oxides usually puts it 0.2 to 0.7 eV under the highest, and with nitrogen can put it further. Its conduction edge passes over up to as many empty levels that are spread over fewer than ten atoms.", "run_times": ["r²SCAN and HSE06 on the channel's crystal in our DFT code (8 atoms): 64 s on 16 vCPUs (AMD EPYC).", "melt, quench and vibrations of the glass with PET-MAD, 6 runs (115 atoms): 2,138 to 3,183 s each on 4 vCPUs (AMD EPYC).", "r²SCAN relaxation of the glass in our DFT code, 6 runs (115 atoms): 130 to 1,609 s each on 16 vCPUs (AMD EPYC, Intel Xeon).", "levels of the glass in our DFT code, once with HSE06 and twice with dielectric-dependent PBE0, 6 runs (115 atoms): 221 to 770 s each on 16 vCPUs (AMD EPYC, Intel Xeon).", "melt and quench of the insulator on the channel with PET-MAD, 10 runs (273 atoms): 757 to 1,792 s each on 16 vCPUs (AMD EPYC, Intel Xeon).", "r²SCAN relaxation of the stack in our DFT code, 10 runs (273 atoms): 435 to 1,713 s each on 16 vCPUs (AMD EPYC, Intel Xeon)."]}